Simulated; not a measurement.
{"title": "SnH₄(g) + H* → SnH₃* + H₂(g), at a surface Sn atom next to Ge on H-covered Ge(001)-2×1", "sort": "exchange with a surface group", "process": "epitaxy on Ge from the vapour, or its doping, pretreatment or contamination", "equation": "SnH₄(g) + H* → SnH₃* + H₂(g)", "surface": "H-covered Ge(001)-2×1: rows of dimers, eight to a cell. Each dangling bond bears H. The site is the two atoms of one dimer (Sn and Ge), which each bear H. The step takes place at the first of those two atoms. In the equation, * marks a group on the surface.", "molecules": ["stannane"], "series": [{"series": "exchange with a surface group, as the reaction changes (crystal: Ge; face: (001)-2×1; cover of the other sites: H; at a surface Sn atom next to Ge)", "what_changes": "the reaction", "here": "SnH₄(g) + H* → SnH₃* + H₂(g)"}, {"series": "exchange with a surface group, as the site's atoms change (reaction: SnH₄(g) + H* → SnH₃* + H₂(g); crystal: Ge; face: (001)-2×1; cover of the other sites: H)", "what_changes": "the site's atoms", "here": "at a surface Sn atom next to Ge"}], "method": {"slab": "The slab has 7 atomic layers, and was built at the bulk's r²SCAN+rVV10 lattice constants. Its lowest two layers are held, as is the underside's ending of H. The top's reconstruction and cover were chosen, and weren't tested against others. For this record DFT relaxed all but the 64 held atoms of the slab's 160 (SnGe₁₁₁H₄₈), in a periodic cell of 16.00 by 16.00 Å at 90° (2.56 nm²) that is 27.5 Å high.", "dft": "Plane-wave PAW DFT in our DFT code, with a cutoff of 510 eV (around which the plane waves fade out), the single k-point (0.25, 0.25), Gaussian smearing of 0.02 eV and a dipole correction. Each gas is one molecule in a box, at the same cutoff. Structures were converged on r²SCAN+rVV10's own forces, to 0.03 eV/Å unless a doubt says otherwise, by our optimiser, in which a learned potential only chooses the next point. Each energy is then a single point with a search for lower electronic states, magnetic ones included. The values in HSE06-D3(BJ), rev-vdW-DF2, RPBE and ωB97M-V are such single points on r²SCAN+rVV10's structures, and not those methods' own minima or saddles. RPBE has no dispersion term, so can put a state that dispersion binds, as it does a large adsorbed molecule, far too high.", "search": "Paths were searched with the potential PET-MAD (PET-MAD-S 1.6, learned from r²SCAN without spin), with D3(BJ) added. From 2 choices of reacting atoms it relaxed 139 poses with the bonds half made, tried to climb from 19 of them to saddles, and drove the bonds from 10 other starts, and found 9 paths, repeats included. The choices were of these sorts: the two bonds swap partners; the molecule's Sn atom gives one of its own H atoms to the leaving group, and takes the surface's. 4 of the lowest paths were then tried in DFT. The record gives one that runs downhill from the gas if there is one, and otherwise the lowest, preferring those without side reactions. Each saddle has a negative curvature in DFT, and was followed down on both sides. A lower path, or another reaction altogether, may exist. Any barrier between the gas and the path's start wasn't searched for in DFT.", "clusters": "A value “on a cluster” is the slab's in ωB97M-V, plus the named method's less ωB97M-V's on H18Ge4Sn2, which is cut from each structure around the reacting atoms, with H on its 11 cut bonds. A gas is its own cluster. Those runs are our DFT code's, all-electron and scalar-relativistic, with the functionals in x2c-TZVPPall with added diffuse functions, and with no counterpoise correction. CCSD(T) is on restricted Hartree–Fock orbitals, with a frozen core and frozen natural orbitals, in x2c-TZVPPall, and MP2 adds the step to x2c-QZVPPall with diffuse functions, without extrapolating. Whatever the cluster leaves out, such as most of a molecule's binding by dispersion, stays the hybrid's. As a test of the cut, the change from r²SCAN+rVV10 to ωB97M-V in the barrier differs by 0.00 eV between cluster and slab, or 0% of that value.", "zero_point_terms": "They are harmonic, from the vibrations of 11 atoms at and around the reacting bonds, with all the others held. Each is for r²SCAN+rVV10's own states, and needn't suit a method whose value is between others.", "warnings": "The optimiser's points go through the program's interface for dynamics, which can warn of a trajectory's energy whenever the search jumps to an unrelated structure. A real change of electronic state at a given structure shows against its single point, and is then listed as a doubt."}, "known_errors": ["This sort of step hasn't been checked against measurements. Where 17 of our saddles' energies from the gas were set against experiments, mostly for small molecules on silicon and metals, r²SCAN+rVV10 was off by 0.38 eV on average (70% of their mean size), and too low in 16. On the same structures the error was 0.30 eV (55%) in rev-vdW-DF2, 0.28 eV (51%) in RPBE.", "In 94 random steps of this kind, a second search with two to four times the tries found a path more than 0.1 eV lower, or one with no barrier, in 6, where barriers averaged 1.0 eV. Six slower ones hadn't ended, and neither search can find a mechanism that wasn't among its routes.", "On our structures, mostly of non-metals, VASP's single points repeated 133 of r²SCAN+rVV10's barriers to 0.008 eV on average (1% of their mean size), and 159 reaction energies to 0.012 eV (1%). A finer k-mesh moved such values by under 0.01 eV on average (under 1%), and by 0.17 eV at most.", "Energies are electronic ones, extrapolated to no smearing, with no zero-point, thermal or entropy terms and no spin–orbit coupling. They hold for this slab and coverage, and the slab's size wasn't varied for this case."], "reacting_bonds": {"site_and_mechanism": "the two bonds swap partners", "bonds_to_form": ["Sn161–Sn11", "H162–H159"], "bonds_to_break": ["Sn161–H162", "Sn11–H159"]}, "outcome": "One saddle was found on the path.", "values": [{"quantity": "barrier", "definition": "The energy of the saddle less that of the path's start.", "eV": {"r²SCAN+rVV10": 1.21, "CCSD(T) on a cluster": 1.65, "HSE06-D3(BJ)": 1.28, "rev-vdW-DF2": 1.0, "RPBE": 1.12, "ωB97M-V": 1.7}, "agreement": "The slab's 4 methods with dispersion span 0.70 eV, or 58% of r²SCAN+rVV10's value.", "zero_point_term_to_add_eV": {"r²SCAN+rVV10": 0.01}}, {"quantity": "saddle's energy from the gas", "definition": "The energy of the saddle less that of the reactants apart. It's negative where the saddle lies below the gas's level.", "eV": {"r²SCAN+rVV10": 0.97, "CCSD(T) on a cluster": 1.34, "HSE06-D3(BJ)": 0.9, "rev-vdW-DF2": 0.79, "RPBE": 1.31, "ωB97M-V": 1.38}, "agreement": "The slab's 4 methods with dispersion agree on the sign, and span 0.59 eV, or 61% of r²SCAN+rVV10's value. RPBE, without dispersion, has the same sign as r²SCAN+rVV10.", "zero_point_term_to_add_eV": {"r²SCAN+rVV10": 0.04}}, {"quantity": "reverse barrier", "definition": "The energy of the saddle less that of the path's end.", "eV": {"r²SCAN+rVV10": 1.84, "CCSD(T) on a cluster": 2.24, "HSE06-D3(BJ)": 1.9, "rev-vdW-DF2": 1.68, "RPBE": 1.89, "ωB97M-V": 2.21}, "agreement": "The slab's 4 methods with dispersion span 0.53 eV, or 29% of r²SCAN+rVV10's value.", "zero_point_term_to_add_eV": {"r²SCAN+rVV10": 0.06}}, {"quantity": "largest rise", "definition": "Each method's own largest rise from one state to a later one, between the reactants and the products, among the states that it calculated. In r²SCAN+rVV10 it's from the path's start to the saddle.", "eV": {"r²SCAN+rVV10": 1.21, "CCSD(T) on a cluster": 1.65, "HSE06-D3(BJ)": 1.28, "rev-vdW-DF2": 1.0, "RPBE": 1.31, "ωB97M-V": 1.7}, "agreement": "The slab's 4 methods with dispersion span 0.70 eV, or 58% of r²SCAN+rVV10's value.", "zero_point_term_to_add_eV": {"r²SCAN+rVV10": 0.01}}, {"quantity": "adsorption energy", "definition": "The energy of the path's start less that of the reactants apart. It's negative where the gas binds, before it reacts. Only places near the reacting sites were searched.", "eV": {"r²SCAN+rVV10": -0.24, "CCSD(T) on a cluster": -0.31, "HSE06-D3(BJ)": -0.37, "rev-vdW-DF2": -0.21, "RPBE": 0.19, "ωB97M-V": -0.32}, "agreement": "The slab's 4 methods with dispersion agree on the sign, and span 0.16 eV, or 67% of r²SCAN+rVV10's value. RPBE, without dispersion, has the opposite sign to r²SCAN+rVV10.", "zero_point_term_to_add_eV": {"r²SCAN+rVV10": 0.03}}, {"quantity": "reaction energy", "definition": "The energy of the products apart less that of the reactants apart. It's negative where the step releases energy. The surface after was relaxed from this path's end, and may not be in its lowest form.", "eV": {"r²SCAN+rVV10": -0.82, "CCSD(T) on a cluster": -0.83, "HSE06-D3(BJ)": -0.92, "rev-vdW-DF2": -0.85, "RPBE": -0.63, "ωB97M-V": -0.75}, "agreement": "The slab's 4 methods with dispersion agree on the sign, and span 0.17 eV, or 21% of r²SCAN+rVV10's value. RPBE, without dispersion, has the same sign as r²SCAN+rVV10.", "zero_point_term_to_add_eV": {"r²SCAN+rVV10": -0.05}}, {"quantity": "reaction energy before anything leaves", "definition": "The energy of the path's end less that of the reactants apart.", "eV": {"r²SCAN+rVV10": -0.86, "CCSD(T) on a cluster": -0.89, "HSE06-D3(BJ)": -1.0, "rev-vdW-DF2": -0.89, "RPBE": -0.59, "ωB97M-V": -0.82}, "agreement": "The slab's 4 methods with dispersion agree on the sign, and span 0.18 eV, or 21% of r²SCAN+rVV10's value. RPBE, without dispersion, has the same sign as r²SCAN+rVV10.", "zero_point_term_to_add_eV": {"r²SCAN+rVV10": -0.02}}, {"quantity": "desorption energy of what leaves", "definition": "The energy of the products apart less that of the path's end. It includes the surface's relaxation afterwards, and no barrier to it was searched for.", "eV": {"r²SCAN+rVV10": 0.05, "CCSD(T) on a cluster": 0.06, "HSE06-D3(BJ)": 0.07, "rev-vdW-DF2": 0.04, "RPBE": -0.04, "ωB97M-V": 0.07}, "agreement": "The slab's 4 methods with dispersion agree on the sign, and span 0.03 eV. RPBE, without dispersion, has the opposite sign to r²SCAN+rVV10.", "zero_point_term_to_add_eV": {"r²SCAN+rVV10": -0.04}}], "rate_constants": {"about": "log₁₀ of rates in s⁻¹ over one saddle at one site, by harmonic transition-state theory. Each takes its method's energies, and r²SCAN+rVV10's quantum vibrations of the atoms that the zero-point terms cover, with those under 50 cm⁻¹ raised to that. The spread is that of the methods with dispersion. It isn't the whole error, since tunnelling, other paths, anharmonic motion and the other atoms' entropy are left out. None is given where a barrier is too low for the theory, or from a molecule that the method binds by under 3kT. They haven't been checked against measurements, and aren't rates of growth or etching.", "tables": [{"of": "From the gas over the saddle. It's for a free site and an ideal gas at 1 Torr, and holds while adsorbed molecules mostly desorb again. None is given where they would mostly fill the site.", "rates": [{"celsius": 300, "log10_per_second": {"r²SCAN+rVV10": -6.6, "CCSD(T) on a cluster": -9.8, "HSE06-D3(BJ)": -6.0, "rev-vdW-DF2": -5.0, "RPBE": -9.5, "ωB97M-V": -10.2}, "spread_in_decades": 5.2}, {"celsius": 400, "log10_per_second": {"r²SCAN+rVV10": -5.1, "CCSD(T) on a cluster": -7.9, "HSE06-D3(BJ)": -4.6, "rev-vdW-DF2": -3.8, "RPBE": -7.7, "ωB97M-V": -8.2}, "spread_in_decades": 4.4}, {"celsius": 500, "log10_per_second": {"r²SCAN+rVV10": -4.1, "CCSD(T) on a cluster": -6.5, "HSE06-D3(BJ)": -3.6, "rev-vdW-DF2": -2.9, "RPBE": -6.3, "ωB97M-V": -6.7}, "spread_in_decades": 3.8}]}, {"of": "From the path's start over the saddle. The molecule can desorb instead, so this doesn't rank gases by how readily they react.", "rates": [{"celsius": 300, "log10_per_second": {"r²SCAN+rVV10": 1.4, "CCSD(T) on a cluster": -2.5, "HSE06-D3(BJ)": 0.8, "rev-vdW-DF2": 3.2, "RPBE": null, "ωB97M-V": -2.9}, "spread_in_decades": 6.1}, {"celsius": 400, "log10_per_second": {"r²SCAN+rVV10": 3.0, "CCSD(T) on a cluster": -0.3, "HSE06-D3(BJ)": 2.5, "rev-vdW-DF2": 4.5, "RPBE": null, "ωB97M-V": -0.7}, "spread_in_decades": 5.2}, {"celsius": 500, "log10_per_second": {"r²SCAN+rVV10": 4.2, "CCSD(T) on a cluster": 1.3, "HSE06-D3(BJ)": 3.7, "rev-vdW-DF2": null, "RPBE": null, "ωB97M-V": 1.0}}]}]}, "states": {"about": "All of these are r²SCAN+rVV10's, unless a key names another method. An atom's number is its place in the cell, and a bonded neighbour is any atom within about 1.3 times the sum of the covalent radii, which at a saddle can be a mere contact. Energies count from the surface before the step, with any arriving gas far away. An imaginary wavenumber is from DFT's curvature along a direction that the optimiser's model gave, so its size is a lower limit. Stiff vibrations are the harmonic ones above 1300 cm⁻¹, of the atoms around the reacting bonds alone. Bader's charges are left out where their basins were doubtful, and on a slab with covalent bonds between like atoms, where their signs can mislead. Löwdin's are on another scale, and are too positive by the electrons that their orbitals miss, as their mean shows. A slab's gap and edges are those of the whole thin slab at its k-points, surface states and underside included, so they aren't the material's own. Those points omit Γ, so they can overstate even the slab's gap, and serve only to compare states. Where a molecule has no bound empty level, its LUMO is a state of its box. The dipole is the whole cell's, and is positive where its positive end is on top.", "in_order": [{"state": "the surface before the step", "is": "a minimum", "lengths_Å": {"Sn11–H159": 1.72}, "stiff_vibrations_per_cm": [1851, 2051], "bonded_neighbours_Å": {"Sn11": "H159 1.72, Ge23 2.61, Ge27 2.61, Ge12 2.67", "H159": "Sn11 1.72"}, "loewdin_charges_e": {"Sn11": 0.34, "H159": -0.07, "mean of all atoms": 0.03}, "gap_eV": {"r²SCAN+rVV10": 1.78, "HSE06-D3(BJ)": 2.17}, "band_edges_from_the_vacuum_eV": {"r²SCAN+rVV10": {"highest_filled": -5.12, "lowest_empty": -3.34}, "HSE06-D3(BJ)": {"highest_filled": -5.29, "lowest_empty": -3.12}}, "dipole_e_Å": 0.19}, {"state": "the arriving gas", "is": "a molecule of SnH₄", "lengths_Å": {"Sn161–H162": 1.7}, "stiff_vibrations_per_cm": [1944, 1950, 1950, 1950], "bonded_neighbours_Å": {"Sn161": "H162 1.70, H164 1.70, H165 1.71, H163 1.71", "H162": "Sn161 1.70"}, "loewdin_charges_e": {"Sn161": 0.6, "H162": -0.1, "mean of all atoms": 0.04}, "homo_lumo_gap_eV": {"r²SCAN+rVV10": 7.91, "HSE06-D3(BJ)": 8.1}}, {"state": "the path's start", "is": "a minimum", "energy_eV": -0.24, "lengths_Å": {"Sn161–Sn11": 4.39, "H162–H159": 3.29, "Sn161–H162": 1.71, "Sn11–H159": 1.72}, "stiff_vibrations_per_cm": [1846, 1913, 1932, 1936, 1946, 2052], "bonded_neighbours_Å": {"Sn11": "H159 1.72, Ge23 2.61, Ge27 2.61, Ge12 2.66", "H159": "Sn11 1.72", "Sn161": "H163 1.71, H162 1.71, H164 1.71, H165 1.71", "H162": "Sn161 1.71"}, "loewdin_charges_e": {"Sn11": 0.34, "H159": -0.09, "Sn161": 0.56, "H162": -0.1, "mean of all atoms": 0.03}, "gap_eV": {"r²SCAN+rVV10": 1.78, "HSE06-D3(BJ)": 2.17}, "dipole_e_Å": 0.19}, {"state": "the saddle", "is": "a saddle", "energy_eV": 0.97, "lengths_Å": {"Sn161–Sn11": 3.94, "H162–H159": 0.85, "Sn161–H162": 2.12, "Sn11–H159": 2.31}, "angles_deg": {"H162–Sn161–Sn11": 52, "H159–Sn11–Sn161": 36, "Sn161–H162–H159": 105, "Sn11–H159–H162": 167}, "imaginary_wavenumber_per_cm": 288, "stiff_vibrations_per_cm": [1892, 1962, 1979, 2027, 2684], "bonded_neighbours_Å": {"Sn11": "Ge23 2.67, Ge27 2.67, Ge12 2.71", "H159": "H162 0.85", "Sn161": "H165 1.70, H163 1.70, H164 1.71, H154 2.00, H162 2.12", "H162": "H159 0.85, Sn161 2.12"}, "loewdin_charges_e": {"Sn11": 0.02, "H159": 0.06, "Sn161": 0.75, "H162": -0.04, "mean of all atoms": 0.03}, "gap_eV": {"r²SCAN+rVV10": 1.65, "HSE06-D3(BJ)": 2.0}, "dipole_e_Å": 0.61, "other_bonds_since_the_reactants": "H154–Sn161 formed"}, {"state": "the path's end", "is": "a minimum", "energy_eV": -0.86, "lengths_Å": {"Sn161–Sn11": 2.79, "H162–H159": 0.74, "Sn161–H162": 3.47, "Sn11–H159": 3.78}, "stiff_vibrations_per_cm": [1897, 1911, 1916, 2047, 4398], "bonded_neighbours_Å": {"Sn11": "Ge23 2.62, Ge27 2.62, Ge12 2.68, Sn161 2.79", "H159": "H162 0.74", "Sn161": "H164 1.71, H165 1.71, H163 1.71, Sn11 2.79", "H162": "H159 0.74"}, "loewdin_charges_e": {"Sn11": 0.17, "H159": 0.02, "Sn161": 0.43, "H162": 0.04, "mean of all atoms": 0.03}, "gap_eV": {"r²SCAN+rVV10": 1.77, "HSE06-D3(BJ)": 2.16}, "dipole_e_Å": 0.22}, {"state": "the surface after the step", "is": "a minimum", "lengths_Å": {"Sn161–Sn11": 2.79}, "stiff_vibrations_per_cm": [1900, 1913, 1917, 2048], "bonded_neighbours_Å": {"Sn11": "Ge23 2.62, Ge27 2.62, Ge12 2.68, Sn161 2.79", "Sn161": "H164 1.71, H165 1.71, H163 1.71, Sn11 2.79"}, "loewdin_charges_e": {"Sn11": 0.17, "Sn161": 0.44, "mean of all atoms": 0.03}, "gap_eV": {"r²SCAN+rVV10": 1.78, "HSE06-D3(BJ)": 2.17}, "band_edges_from_the_vacuum_eV": {"r²SCAN+rVV10": {"highest_filled": -5.11, "lowest_empty": -3.33}, "HSE06-D3(BJ)": {"highest_filled": -5.28, "lowest_empty": -3.12}}, "dipole_e_Å": 0.21}, {"state": "the leaving gas", "is": "a molecule of H₂", "lengths_Å": {"H162–H159": 0.74}, "stiff_vibrations_per_cm": [4431], "bonded_neighbours_Å": {"H159": "H162 0.74", "H162": "H159 0.74"}, "loewdin_charges_e": {"H159": 0.04, "H162": 0.04, "mean of all atoms": 0.04}, "homo_lumo_gap_eV": {"r²SCAN+rVV10": 10.91, "HSE06-D3(BJ)": 11.49}}]}, "structures": {"about": "Positions in Å of the reacting groups and the atoms that hold them, with the vacuum along +z. The slab is periodic in its plane, so two bonded atoms may be printed a cell apart. The minima and saddles are r²SCAN+rVV10's.", "the path's start": "Sn11 8.76 7.99 15.54; Ge12 11.41 8.00 15.38; Ge23 8.09 5.93 14.08; Ge27 8.09 10.07 14.09; H154 3.74 7.98 16.78; H159 8.19 7.98 17.17; Sn161 5.84 9.72 18.33; H162 7.18 10.48 19.06; H163 5.82 8.06 18.73; H164 4.39 10.44 18.88; H165 5.95 9.90 16.63", "the saddle": "Sn11 8.69 8.00 15.87; Ge12 11.36 8.00 15.41; Ge23 8.13 6.04 14.14; Ge27 8.13 9.95 14.14; H154 3.57 8.01 16.75; H159 7.73 8.07 17.97; Sn161 5.26 8.06 17.82; H162 7.22 8.09 18.64; H163 5.75 6.56 17.18; H164 4.35 8.13 19.26; H165 5.76 9.49 17.05", "the path's end": "Sn11 8.71 7.99 15.56; Ge12 11.38 8.00 15.39; Ge23 8.10 5.94 14.06; Ge27 8.09 10.06 14.08; H154 3.78 8.01 16.77; H159 10.42 10.07 18.21; Sn161 7.51 7.81 18.08; H162 9.96 10.16 18.79; H163 6.21 6.70 17.99; H164 8.62 7.26 19.26; H165 6.89 9.33 18.57"}, "run_times": ["relaxations with the learned potential PET-MAD and D3(BJ) (160 atoms): 27 s on 8 vCPUs (AMD EPYC).", "search for the step's paths with the learned potential PET-MAD and D3(BJ) (165 atoms): 7,416 s on 16 vCPUs (Intel Xeon).", "r²SCAN+rVV10 relaxation in our DFT code, with the learned potential PET-MAD choosing the steps, 5 runs (160 to 165 atoms): 122 to 569 s each on 16 vCPUs (AMD EPYC, Intel Xeon, Intel Xeon 6975P-C).", "r²SCAN+rVV10 single point in our DFT code, with a search for lower electronic states, 8 runs (160 to 165 atoms): 228 to 868 s each on 16 vCPUs (AMD EPYC, AMD EPYC 9755, Intel Xeon 6975P-C, Intel Xeon Platinum 8259CL).", "r²SCAN+rVV10 relaxation of a molecule in our DFT code, with the learned potential PET-MAD choosing the steps, 2 runs (2 to 5 atoms): 16 to 22 s each on 8 vCPUs (AMD EPYC).", "r²SCAN+rVV10 single point of a molecule in our DFT code, with a search for lower electronic states, 2 runs (2 to 5 atoms): 17 to 19 s each on 8 vCPUs (AMD EPYC, AMD EPYC 9755).", "r²SCAN+rVV10 search for saddles and their ends in our DFT code, with the learned potential PET-MAD choosing the steps (165 atoms): 9,214 s on 16 vCPUs (Intel Xeon).", "rev-vdW-DF2 single point of a molecule in our DFT code, with a search for lower electronic states, 2 runs (2 to 5 atoms): 12 to 30 s each on 8 vCPUs (AMD EPYC, Intel Xeon).", "RPBE single point of a molecule in our DFT code, with a search for lower electronic states, 2 runs (2 to 5 atoms): 6 to 8 s each on 8 vCPUs (AMD EPYC, AMD EPYC 9755).", "HSE06-D3(BJ) single point of a molecule in our DFT code, with a search for lower electronic states, 2 runs (2 to 5 atoms): 15 to 28 s each on 8 vCPUs (AMD EPYC, Intel Xeon).", "ωB97M-V single point of a molecule in our DFT code, with a search for lower electronic states, 2 runs (2 to 5 atoms): 63 to 65 s each on 8 vCPUs (AMD EPYC, Intel Xeon).", "rev-vdW-DF2 single point in our DFT code, with a search for lower electronic states (160 atoms): 245 s on 16 vCPUs (AMD EPYC).", "RPBE single point in our DFT code, with a search for lower electronic states (160 atoms): 249 s on 16 vCPUs (Intel Xeon).", "a run of our DFT code that needed more memory, 2 runs (160 atoms): 667 to 1,033 s each on 16 vCPUs (AMD EPYC, Intel Xeon).", "HSE06-D3(BJ) single point in our DFT code, with a search for lower electronic states (160 atoms): 2,155 s on 32 vCPUs (Intel Xeon).", "ωB97M-V single point in our DFT code, with a search for lower electronic states (160 atoms): 3,157 s on 32 vCPUs (AMD EPYC).", "rev-vdW-DF2 single points on 4 structures in our DFT code, with a search for lower electronic states (165 atoms): 1,349 s on 16 vCPUs (AMD EPYC 9755).", "RPBE single points on 4 structures in our DFT code, with a search for lower electronic states (165 atoms): 876 s on 16 vCPUs (Intel Xeon).", "HSE06-D3(BJ) single points on 4 structures in our DFT code, with a search for lower electronic states (165 atoms): 164 s on one H100.", "ωB97M-V single points on 4 structures in our DFT code, with a search for lower electronic states (165 atoms): 510 s on one H100.", "r²SCAN+rVV10 force constants by finite differences in our DFT code, 5 runs (160 to 165 atoms): 1,401 to 2,486 s each on 16 vCPUs (AMD EPYC, Intel Xeon, Intel Xeon 6975P-C).", "r²SCAN+rVV10 force constants by finite differences in our DFT code, 2 runs (2 to 5 atoms): 49 to 55 s each on 8 vCPUs (AMD EPYC, Intel Xeon).", "single points of a molecule or a capped cluster in HSE06-D3(BJ), ωB97M-V, r²SCAN+rVV10, in a triple-zeta basis, in our DFT code, 7 runs (2 to 24 atoms): 3 to 54 s each on 8 vCPUs (AMD EPYC, Intel Xeon).", "CCSD(T) of a molecule or a capped cluster in a triple-zeta basis, with MP2 in a quadruple-zeta one, in our DFT code (19 atoms): 106 s on 16 vCPUs (AMD EPYC).", "CCSD(T) of a molecule or a capped cluster in a triple-zeta basis, with MP2 in a quadruple-zeta one, in our DFT code, 2 runs (2 to 5 atoms): 4 to 9 s each on 8 vCPUs (AMD EPYC).", "CCSD(T) of a molecule or a capped cluster in a triple-zeta basis, with MP2 in a quadruple-zeta one, in our DFT code, 4 runs (22 to 24 atoms): 75 to 680 s each on 32 vCPUs (AMD EPYC, Intel Xeon)."]}